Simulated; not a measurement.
{"formula": "Ti2Mn4Zn3C3", "space_group": "C2/c", "property": "electric field gradients and quadrupole couplings", "method": {"name": "r²SCAN", "program": "dft", "known_error": "In our tests on 74 crystals, none a known magnet or with a U, 83 quadrupole couplings lay typically 10% from the measured ones, but small ones can be far off, and in four salts with nearly degenerate d orbitals Fe's Mössbauer splittings were mostly 1.6 to 3 times too large."}, "notes": ["The gradients are for atoms at rest. Vzz is the tensor's principal value of largest size. A coupling is the size of eQVzz/h, for the isotope's tabulated quadrupole moment Q (Stone, IAEA, INDC(NDS)-0833, 2021). A site's number counts its element's sites in the structure's order.", "The gradients are those of the magnetic state, whose order, uneven filling of the orbitals or slight distortion can give a site a gradient or an asymmetry that the structure's symmetry forbids. Where it makes a site's atoms differ, the largest is given. An NQR line leaves out the hyperfine field of that order, which would split it.", "The remaining notes are on the crystal's structure and ground state.", "r²SCAN can give a metal moments that are too large, or that the real one lacks, and can choose the wrong order."], "caution": "The crystal's structure or ground state is in some doubt; see the notes after the results.", "structure": {"cell": {"a": 8.873, "b": 5.068, "c": 13.166, "beta": 103.16}, "sites": [["Ti", "8f", 0.0498, 0.0828, 0.9021], ["Mn", "8f", 0.1118, 0.4164, 0.0826], ["Mn", "8f", 0.2223, 0.4171, 0.4174], ["Zn", "4e", 0, 0.468, 0.25], ["Zn", "8f", 0.2239, 0.139, 0.2503], ["C", "4c", 0.25, 0.25, 0], ["C", "8f", 0.0821, 0.2466, 0.5]], "relaxed_in": "r²SCAN", "starting_structure": "a calculated one from the Open Quantum Materials Database"}, "values": {"sites": {"Ti": {"Vzz_1e21_V_per_m2": 1.9, "asymmetry": 0.19, "isotope": "49Ti", "quadrupole_coupling_size_MHz": 11.4, "highest_NQR_line_MHz": 2.43}, "Mn1": {"Vzz_1e21_V_per_m2": 1.08, "asymmetry": 0.52, "Vzz_axis": "at 88° to its shortest bond (to C)", "isotope": "55Mn", "quadrupole_coupling_size_MHz": 8.65, "highest_NQR_line_MHz": 2.48}, "Mn2": {"Vzz_1e21_V_per_m2": 1.19, "asymmetry": 0.48, "Vzz_axis": "at 85° to its shortest bond (to C)", "isotope": "55Mn", "quadrupole_coupling_size_MHz": 9.46, "highest_NQR_line_MHz": 2.72}, "Zn1": {"Vzz_1e21_V_per_m2": 2.85, "asymmetry": 0.55, "isotope": "67Zn", "quadrupole_coupling_size_MHz": 8.39, "highest_NQR_line_MHz": 2.39}, "Zn2": {"Vzz_1e21_V_per_m2": 3.11, "asymmetry": 0.56, "isotope": "67Zn", "quadrupole_coupling_size_MHz": 9.17, "highest_NQR_line_MHz": 2.61}, "C1": {"Vzz_1e21_V_per_m2": -0.69, "asymmetry": 0.35}, "C2": {"Vzz_1e21_V_per_m2": 0.64, "asymmetry": 0.51}}}, "ground_state": {"method": "r²SCAN", "program": "dft", "energy_above_hull_meV_per_atom": 108, "magnetic_order": "antiferromagnetic", "kind_of_order_is_decided_in_this_method": false}, "notes_on_the_results": {"notes": ["By Löwdin's projections, Mn1's d orbitals hold 5.72 electrons, and dxy + dx²−y² − (dxz + dyz)/2 − dz² is +0.03, with z along the axis of Vzz; Mn2's d orbitals hold 5.72 electrons, and dxy + dx²−y² − (dxz + dyz)/2 − dz² is +0.03, with z along the axis of Vzz. These counts move charge from anions to cations, so they compare only between sites with like neighbours, and to about 0.03 electron. A positive imbalance makes Vzz more positive, but uneven p orbitals, which aren't counted, often outweigh it.", "At Ti, Zn1, Zn2, C1 and C2, a coarser mesh of k-points may change the gradient by up to a quarter, or by 0.04 × 10²¹ V/m² where it is small.", "The remaining notes are on the crystal's structure and ground state.", "The magnetic order is undecided, since the lowest states are too close to rank with confidence."]}, "run_times": {"this_property": ["r²SCAN single point with electric field gradients, 2 runs (24 atoms, spin-polarised): 1.9 min (300 k-points) and 8.3 min (735 k-points) on 16 vCPUs.", "r²SCAN single point (24 atoms, 300 k-points, spin-polarised): 8.2 min on 16 vCPUs (Intel Xeon).", "Together these used 4.9 vCPU-hours."]}}